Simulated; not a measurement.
{"formula": "KAgF4", "space_group": "I4/mcm", "property": "surface energy and band edges", "of": {"face": "(1 0 0)", "termination": "2 F, with KAg at 0.98 Å beneath it as cut"}, "method": {"name": "r²SCAN on a slab, with HSE06 for the band edges that are marked so", "program": "dft", "known_error": "In our tests on ten faces, ionisation energies were on average 0.4 eV off in HSE06 and 0.8 in r²SCAN, and up to 1.1 and 1.7 too low (MgO), and seven faces' affinities 0.3 and 0.4 eV off on average, and up to 0.9 and 1.2; the surface energy is untested."}, "notes": ["The cut breaks 11.8 K–F (2.68 Å) bonds per nm², for the two new faces together.", "The slab is bare and stoichiometric. A learned potential (PET-OMat) chose its cut and starting positions, from which r²SCAN relaxed it, with its middle held. A reconstruction may have been missed.", "The remaining notes are on the crystal's structure and ground state.", "In our tests on oxides and fluorides of Cu or Ag that is beyond divalent, the gap in r²SCAN was typically 45 to 65% narrower than HSE06's, which may itself be too wide."], "values": {"surface_energy_J_per_m2": 0.23, "ionisation_energy_eV": 8.54, "electron_affinity_eV": 6.34, "ionisation_energy_hse06_eV": 9.77, "electron_affinity_hse06_eV": 5.91, "gap_at_face_eV": 2.2, "tensile_surface_stress_averaged_over_directions_N_per_m": 0.0, "outer_atoms_move_out_from_slab_middle_A": {"F": -0.1}}, "structure": {"cell": {"a": 5.821, "c": 11.643}, "sites": [["K", "4a", 0, 0, 0.25], ["Ag", "4d", 0, 0.5, 0], ["F", "16l", 0.1679, 0.6679, 0.1146]], "relaxed_in": "r²SCAN", "starting_structure": "a measured one from the Crystallography Open Database", "slab": {"atoms": 72, "thickness_A": 17.5, "surface_cell": {"a": 5.82, "b": 11.64, "gamma": 90.0}}}, "ground_state": {"method": "r²SCAN", "program": "dft", "energy_above_hull_meV_per_atom": 0, "magnetic_order": "none"}, "run_times": {"this_property": ["The learned potential PET-OMat, first guess at the structure, which DFT may not use (12 atoms): 8 s on 4 vCPUs (AMD EPYC).", "The learned potential PET-OMat, screening and relaxations of candidate slabs, 3 runs (at most 128 atoms): from 1.9 min (1 face) to 13 min (13 faces) on 16 vCPUs (AMD EPYC), summing to 17 min.", "r²SCAN relaxation in a fixed cell, 5 runs (cell with vacuum): from 33 s (36 atoms, 9 k-points, 4 steps) to 65 s (72 atoms, 6 k-points, 8 steps) on 16 vCPUs (Intel Xeon), summing to 3.6 min.", "r²SCAN relaxation in a fixed cell (24 atoms, 9 k-points, cell with vacuum, 7 steps): 44 s on 4 vCPUs (Intel Xeon).", "r²SCAN single point, 4 runs (cell with vacuum): from 20 s (48 atoms, 9 k-points) to 50 s (72 atoms, 8 k-points) on 16 vCPUs (Intel Xeon), summing to 2.2 min.", "r²SCAN single point, 8 runs: from 11 s (12 atoms, 80 k-points) to 75 s (48 atoms, 6 k-points, cell with vacuum) on 4 vCPUs (Intel Xeon), summing to 4.5 min.", "r²SCAN single point with band energies, 3 runs (cell with vacuum): from 28 s (36 atoms, 16 k-points, bands at 17 k-points) to 1.9 min (72 atoms, 8 k-points, bands at 18 k-points) on 16 vCPUs (Intel Xeon), summing to 3.6 min.", "r²SCAN single point with band energies, 2 runs (12 atoms, bands at 1 k-point): 9 s (75 k-points) and 12 s (32 k-points) on 4 vCPUs (Intel Xeon).", "HSE06 single point with band energies (12 atoms, 75 k-points, bands at 4 k-points): 13 s on 16 vCPUs (AMD EPYC).", "HSE06 single point, 3 runs (cell with vacuum): from 27 s (24 atoms, 9 k-points) to 1.8 min (48 atoms, 6 k-points) on 16 vCPUs (Intel Xeon), summing to 4.0 min.", "Together these used 8.7 vCPU-hours.", "These runs were for 3 cuts of its faces together."]}}